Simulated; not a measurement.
{"formula": "Sc2PdGa", "space_group": "P4/mmm", "property": "orbital make-up of the electronic states", "method": {"name": "r²SCAN, with Löwdin's projections of the states", "program": "our DFT code", "known_error": "In our tests on 61 crystals, our DFT code and VASP agreed within 0.05 eV on a centre and 1 point on a share nine times in ten, but another choice of orbitals often changes a share by 10 to 60% of itself, and typically moves a centre by 0.1 eV, or by 0.3 for an early metal's d and 0.7 for a metal's p."}, "notes": ["Our DFT code projects the states on free atoms' orbitals, made orthogonal by Löwdin's method, and our own script averages over energy, so counts and shares are approximate.", "A shell's centre is the mean energy of the middle 80% of its filled states, over all its element's atoms, and its marks are the means around their 10% and 90% points. Its count includes its share of the bonds, so a formally empty shell has one too.", "Energies are from the Fermi level, and states are counted down to −12 eV, or −17 for Sc 3d, Ga 4s and Ga 4p. A shell may have gaps between its marks, so its centre is a mean and needn't be a level. Weight in a distant band can pull a mark far out, and the centre too.", "Densities of states are of both spins, and are converged to about 5%, except beside narrow peaks and in dips. Those at the Fermi level are averaged over about 0.1 eV, so beside a steep edge they take in its tail.", "The rest of the states lies in shells that aren't named, such as most elements' outer s, or in no orbital, as between the atoms. Most metals' empty p shells aren't projected on, so their neighbours' counts and shares take in part of that weight.", "The d shell of Sc is wide enough to take in part of the neighbours' states, so its weight in the filled states and at the Fermi level can be too high."], "structure": {"cell": {"a": 3.339, "c": 6.561}, "sites": [["Sc", "2g", 0, 0, 0.2444], ["Pd", "1c", 0.5, 0.5, 0], ["Ga", "1d", 0.5, 0.5, 0.5]], "relaxed_in": "r²SCAN", "starting_structure": "a calculated one from the Open Quantum Materials Database"}, "values": {"filled_shells": {"Sc 3d": {"electrons_per_atom": 1.8, "centre_eV": -2.15, "lower_mark_eV": -5.0, "upper_mark_eV": -0.3}, "Pd 4d": {"electrons_per_atom": 9.3, "centre_eV": -3.69, "lower_mark_eV": -4.4, "upper_mark_eV": -2.6}, "Ga 4s": {"electrons_per_atom": 1.3, "centre_eV": -6.6, "lower_mark_eV": -8.4, "upper_mark_eV": -2.9}, "Ga 4p": {"electrons_per_atom": 2.5, "centre_eV": -2.52, "lower_mark_eV": -5.7, "upper_mark_eV": -0.7}}, "states_at_the_fermi_level_per_eV_per_atom": 0.47, "mean_states_per_eV_per_atom_in_ranges_from_the_fermi_level": {"−1.5 to 0 eV": 0.5, "−0.3 to 0 eV": 0.49, "0 to 0.3 eV": 0.47, "0 to 1.5 eV": 1.01}, "shares_at_the_fermi_level_percent": {"Sc 3d": 60, "Ga 4p": 15, "Pd 4d": 10, "Ga 4s": 2, "the rest": 13}, "states_at_the_fermi_level_per_eV_per_atom_of_its_element": {"Sc 3d": 0.56, "Pd 4d": 0.18, "Ga 4s": 0.034, "Ga 4p": 0.28}}, "ground_state": {"method": "r²SCAN", "program": "our DFT code", "energy_above_hull_meV_per_atom": 4, "magnetic_order": "none"}, "notes_on_the_results": {"notes": ["Within 1.5 eV of the Fermi level the density of states, per eV and atom and averaged over about 0.1 eV, is highest (1.47) at +1.20 eV. Within 1.5 eV of the Fermi level it is lowest (0.41) at −1.15 eV."]}, "run_times": {"this_property": ["Our DFT code, r²SCAN single point with density of states (4 atoms, 726 k-points, 4,000-point k-mesh for the density of states): 16 s on 4 vCPUs (AMD EPYC)."]}}